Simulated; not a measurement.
{"formula": "FeRh3Al4", "space_group": "P4/mmm", "property": "magnetic ground state among collinear orders", "method": {"name": "r²SCAN", "program": "dft", "known_error": "On metals of V to Ni other than oxides and halides in our tests, it told rightly whether a magnet has a net moment or is an antiferromagnet in 82 of 96, made strong magnets' net moments 14% too large on average, and gave moments to 13 of 22 that have no magnetic order. Its competing phases and elements may have used any of our builds. Put on one zero, their energies agreed within 0.13 meV per atom in nine of ten, but about one magnetic run in fifty ended in another state."}, "notes": ["The moments are spins alone, and a site's is that within a sphere whose radius is about 0.4 of its atom's shortest bond.", "A label such as Rh1 counts that element's sites, in the structure's order.", "Moments that are too large can reverse the polarisation's sign, as they do in iron.", "r²SCAN puts the magnetic metals Cr, Fe and Co too low in energy beside many of their compounds, so one that has been made can seem unstable, most of all where that element is among its competing phases.", "In our tests r²SCAN made most magnetic metals' net moments too large, a few by over half. A weak moment can be several times too large, and even a large one may not be real."], "caution": "Some of these results are doubtful; see the notes after them.", "structure": {"cell": {"a": 2.939, "c": 11.983}, "sites": [["Fe", "1a", 0, 0, 0], ["Rh", "1b", 0, 0, 0.5], ["Rh", "2g", 0, 0, 0.2494], ["Al", "2h", 0.5, 0.5, 0.1201], ["Al", "2h", 0.5, 0.5, 0.3733]], "relaxed_in": "r²SCAN", "starting_structure": "a calculated one from the Alexandria database"}, "values": {"magnetic_order": "ferrimagnetic", "kind_of_order_is_decided_in_this_method": false, "net_moment_μB_per_formula_unit": 0.52, "magnetisation_T": 0.059, "site_moments_μB": {"Fe": [1.98, -1.02], "Rh1": [0.05, -0.05], "Rh2": [0.07, -0.07]}, "spin_polarisation_at_fermi_level_percent": -2, "list_of_orders": [{"order": "spins opposed in half of the Fe–Fe pairs at 2.95 Å and all at 12.01 Å (2.1 μB on Fe)", "energy_meV_per_magnetic_atom": -86}, {"order": "the ground state's order (spins opposed in all of the Fe–Fe pairs at 2.95 Å and none at 12.01 Å)", "energy_meV_per_magnetic_atom": -81}, {"order": "spins opposed in half of the Fe–Fe pairs at 2.95 Å and none at 12.01 Å (2.1 μB on Fe)", "energy_meV_per_magnetic_atom": -81}, {"order": "spins opposed in 3/4 of the Fe–Fe pairs at 2.95 Å and none at 12.01 Å (1.8 μB on Fe)", "energy_meV_per_magnetic_atom": -50}, {"order": "parallel spins (1.9 μB on Fe)", "energy_meV_per_magnetic_atom": 0}]}, "ground_state": {"method": "r²SCAN", "program": "dft", "energy_above_hull_meV_per_atom": 13}, "notes_on_the_results": {"notes": ["By their coarse meshes of k-points, the list's energies can be several meV off.", "The polarisation is averaged over about 0.1 eV, and is negative since it favours the minority spin.", "The magnetic order is undecided, since the lowest states are too close to rank with confidence. One of them has opposed spins and no net moment, and the values are for another. Spins are opposed in all of the Fe–Fe pairs at 2.94 Å and in none at 4.16 Å.", "This is the lowest state found from 20 collinear starts. The list's distances and energies, per Fe, are from rougher runs with fewer k-points, on one structure close to the final one. With the two compared states relaxed and with the full k-points, this state lies 7.2 meV per Fe below parallel spins. The order that is lowest in the list ends 3.4 meV per Fe above this one. The list leaves out further states, from +3.5 up."]}}